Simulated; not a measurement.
{"formula": "CoAlAm3S7", "space_group": "P6_3", "property": "Bader charges", "method": {"name": "r²SCAN, with Bader's analysis of the density", "program": "our DFT code", "known_error": "In our tests on over 100 crystals, our DFT code's and VASP's mean charges of an element differed by 0.01 e in the median, and by about 0.3 e at most, in perchlorates, where our DFT code's match a calculation with all the electrons."}, "notes": ["Sites are numbered by element in the order of the structure's list, and are given only where an element's atoms differ by 0.05 e or more.", "A Bader charge is not an oxidation state: in a salt it's usually smaller, and in an alloy it also counts how the atoms share the space.", "Our own script averages the atoms' charges, and gives any maximum of the density on a bond between two like atoms of a non-metal or metalloid to those atoms.", "Electrons between the atoms, as in an electride, count as an atom's unless the density has a maximum there.", "The values leave out spin–orbit coupling.", "The remaining notes are on the crystal's structure and ground state.", "Nearly all the compounds of Am from which the hull is built are copies of like elements' compounds, so a missing competing phase is likelier than usual.", "A partly filled 5f shell has several states in r²SCAN, and a calculation can end in one that is up to 0.1 eV per atom above the lowest, with another gap and another ranking of the magnetic orders. In our tests against measurement, r²SCAN bound trivalent americium too weakly, by about 0.8 eV for each Am atom, and tetravalent by 0.4. So it can make americium divalent where it really isn't.", "The ground state's moments on americium are the spins alone, without the orbital moments that spin–orbit coupling brings. In trivalent americium, the usual kind, the orbital moment cancels the spin, so americium may really have no moment.", "r²SCAN puts the filled 5f levels of americium too high and the empty ones too low, which can close a gap, and then makes its magnetic order unreliable.", "Without a U, r²SCAN can turn an insulating sulfide or selenide with moments into a metal, as r²SCAN did GaV₄S₈ in our tests, though most such metals had no gap in HSE06 either.", "r²SCAN can give a metal moments that are too large, or that the real one lacks, and can choose the wrong order."], "caution": "The crystal's structure or ground state is in some doubt; see the notes after the results.", "values": {"mean_charges_e": {"Co": 0.78, "Al": 2.36, "Am": 1.74, "S": -1.19}, "charges_of_unlike_sites_e": {"S1": -1.37, "S2": -0.96, "S3": -1.37}, "mean_basin_volumes_Å3": {"Co": 9.8, "Al": 4.9, "Am": 20.2, "S": 25.9}}, "structure": {"cell": {"a": 9.771, "c": 6.213}, "sites": [["Co", "2a", 0, 0, 0], ["Al", "2b", "1/3", "2/3", 0.0806], ["Am", "6c", 0.1498, 0.379, 0.6534], ["S", "2b", "1/3", "2/3", 0.4386], ["S", "6c", 0.0878, 0.2081, 0.2581], ["S", "6c", 0.0928, 0.5725, 0.9375]], "relaxed_in": "r²SCAN", "starting_structure": "a guess, made by putting other elements into another crystal's structure, with its cell estimated from like compounds, by learned potentials and a fit to DFT's volumes"}, "ground_state": {"method": "r²SCAN", "program": "our DFT code", "energy_above_hull_meV_per_atom": 28, "magnetic_order": "ferromagnetic"}, "notes_on_the_results": {"notes": ["The remaining notes are on the crystal's structure and ground state.", "The Co ions lie on a symmetry axis and, by a rough count from the net moment, may have their d level partly filled, and no run started from a Jahn–Teller distortion that alternates from ion to ion. So r²SCAN could have missed a gap that needs such a distortion, or an order of the orbitals or charges.", "Spin–orbit coupling takes the ground state's density of states at the Fermi level from 0.62 to 0.87 per eV per atom. So large a change may come from a sharp peak, and is then unreliable."]}, "run_times": {"this_property": ["Our DFT code, r²SCAN single point with Bader charges (24 atoms, 288 k-points, spin-polarised): 5.7 min on 16 vCPUs (Intel Xeon)."]}}